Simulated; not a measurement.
{"formula": "Fr2RbGdCl6", "space_group": "Fm-3m", "property": "refractive index and optical absorption", "method": {"name": "r²SCAN+rVV10 by independent particles, moved to HSE06's gap, without excitons, local fields, phonons or spin–orbit coupling", "program": "dft", "known_error": "We have no test on magnets, and in our tests on 54 other crystals with direct gaps over 1.2 eV, it missed the refractive index measured below the gap by 3% on average."}, "notes": ["In a magnet one shift for all transitions is crude, and those within an ion's own shell, which colour many such crystals, are missing. r²SCAN+rVV10 misplaces the f levels of Gd, so the transitions from or to them are unreliable.", "Spin–orbit coupling, which is left out, narrows the band gap by an estimated 0.15 eV, and may move the onsets by as much.", "The onsets rest on HSE06's gap, which is too narrow in such halides, and leave out excitons, which lower a real edge and so take back part of that error. In our tests on five, that gap lay from 1.5 eV under the measured edge of absorption to 0.3 above it.", "The remaining notes are on the crystal's structure and ground state.", "Nearly all the compounds of Fr from which the hull is built are copies of like elements' compounds, so a missing competing phase is likelier than usual.", "The gap of a halide in r²SCAN+rVV10 is typically 25 to 35% too narrow, by our tests.", "With spin–orbit coupling a gap in r²SCAN+rVV10 is usually too narrow, so it needn't be nearer the real one than the gap without.", "r²SCAN+rVV10 can choose the wrong magnetic order, or give one to a crystal that really has none."], "caution": "The crystal's structure or ground state is in some doubt; see the notes after the results.", "structure": {"cell": {"a": 11.393}, "sites": [["Fr", "8c", 0.25, 0.25, 0.25], ["Rb", "4a", 0, 0, 0], ["Gd", "4b", 0.5, 0.5, 0.5], ["Cl", "24e", 0.2678, 0, 0]], "relaxed_in": "r²SCAN+rVV10", "starting_structure": "a guess, made by putting other elements into another crystal's structure, with its cell estimated from like compounds, by learned potentials and a fit to DFT's volumes"}, "values": {"refractive_index_at_long_wavelengths": 1.61, "electronic_permittivity": 2.6, "refractive_index_at_589_nm": 1.63, "abbe_number": 51, "onset_of_direct_absorption_at_1_per_μm_eV": 6.24, "onset_above_band_gap_eV": 0.07, "onset_of_direct_absorption_at_10_per_μm_eV": 7.27, "direct_absorption_at_589_nm_per_μm": 0, "efficiency_of_an_ideal_solar_cell_0.5_μm_thick_by_direct_absorption_percent": 0.0}, "ground_state": {"method": "r²SCAN+rVV10", "program": "dft", "energy_above_hull_meV_per_atom": 25, "magnetic_order": "ferromagnetic", "kind_of_order_is_decided_in_this_method": false}, "notes_on_the_results": {"notes": ["Every transition is moved up by 1.51 eV, which makes the least direct gap 6.17 eV, as in HSE06. That is also its band gap.", "The transition across r²SCAN+rVV10's least direct gap, at Γ, is forbidden or nearly so: its Kane energy 2|p|²/m is under 0.01 eV. The first transition at that point whose mean Kane energy is 1 eV or more lies 0.83 eV higher.", "Up to 13 eV, the mean ε₂, smoothed by 0.1 eV, has 5 peaks, of which the lowest in energy and the most prominent are 0.36 at 6.4 eV, 2.5 at 7.7 eV, 2.4 at 8.5 eV and 3.5 at 9.9 eV.", "The remaining notes are on the crystal's structure and ground state.", "The magnetic order is undecided, since the lowest states are too close to rank with confidence. The spins lie 8.1 Å or more apart and hardly couple, so they would be paramagnetic at all but the lowest temperatures."]}, "run_times": {"this_property": ["HSE06 single point with band energies (10 atoms, 16 k-points, bands at 2 k-points, spin-polarised): 29 s on 16 vCPUs (Intel Xeon).", "r²SCAN+rVV10 single point with independent-particle optics, 2 runs (10 atoms, 128 k-points, spin-polarised): 2.2 min (1 k-point for the optics, 46 empty bands) and 15 min (75 empty bands, k·p interpolation between the k-points) on 4 vCPUs (Intel Xeon).", "Together these used 75 vCPU-minutes."]}}